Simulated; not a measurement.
{"formula": "Y3ZrNi8", "space_group": "R3m", "property": "electric field gradients and quadrupole couplings", "method": {"name": "r²SCAN", "program": "our DFT code", "known_error": "In our tests on 74 crystals, 83 quadrupole couplings of various elements lay typically 10% from the measured ones, and within 25% four times in five, though small ones can be far off."}, "notes": ["The gradients are for atoms at rest. Vzz is the tensor's principal value of largest size. A coupling is the size of eQVzz/h, for the isotope's tabulated quadrupole moment Q (Stone, IAEA, INDC(NDS)-0833, 2021). A site's number counts its element's sites in the structure's order.", "The gradient at Ni1, Ni2, Ni3 and Ni4 is less sure than the known error says. In our repeats of gradients over 0.3 × 10²¹ V/m² that passed our other checks, our DFT code's and VASP's sizes differed by over a quarter at 17 of 48 sites of Ni and 12 of 44 of Ir, against 4% of all others."], "caution": "Some of these results are doubtful; see the notes after them.", "values": {"sites": {"Y1": {"Vzz_1e21_V_per_m2": 1.95, "asymmetry": 0.0}, "Y2": {"Vzz_1e21_V_per_m2": -0.24, "asymmetry": 0.0}, "Y3": {"Vzz_1e21_V_per_m2": -1.97, "asymmetry": 0.0}, "Zr": {"Vzz_1e21_V_per_m2": 0.14, "asymmetry": 0.0, "isotope": "91Zr", "quadrupole_coupling_size_MHz": 0.576, "highest_NQR_line_MHz": 0.173}, "Ni1": {"Vzz_1e21_V_per_m2": -3.02, "asymmetry": 0.0, "Vzz_axis": "along c", "isotope": "61Ni", "quadrupole_coupling_size_MHz": 11.8, "highest_NQR_line_MHz": 5.91}, "Ni2": {"Vzz_1e21_V_per_m2": -3.79, "asymmetry": 0.0, "Vzz_axis": "along c", "isotope": "61Ni", "quadrupole_coupling_size_MHz": 14.8, "highest_NQR_line_MHz": 7.42}, "Ni3": {"Vzz_1e21_V_per_m2": -3.19, "asymmetry": 0.12, "Vzz_axis": "at 34° to its shortest bond (to Ni)", "isotope": "61Ni", "quadrupole_coupling_size_MHz": 12.5, "highest_NQR_line_MHz": 6.27}, "Ni4": {"Vzz_1e21_V_per_m2": -3.57, "asymmetry": 0.13, "Vzz_axis": "at 35° to its shortest bond (to Ni)", "isotope": "61Ni", "quadrupole_coupling_size_MHz": 14.0, "highest_NQR_line_MHz": 7.01}}}, "structure": {"cell": {"a": 4.995, "c": 24.504}, "sites": [["Y", "3a", 0, 0, 0], ["Y", "3a", 0, 0, 0.1256], ["Y", "3a", 0, 0, 0.5009], ["Zr", "3a", 0, 0, 0.6249], ["Ni", "3a", 0, 0, 0.3128], ["Ni", "3a", 0, 0, 0.8127], ["Ni", "9b", 0.1656, 0.8344, 0.8982], ["Ni", "9b", 0.1681, 0.8319, 0.3942]], "relaxed_in": "r²SCAN", "starting_structure": "a calculated one from the Alexandria database"}, "ground_state": {"method": "r²SCAN", "program": "our DFT code", "energy_above_hull_meV_per_atom": 38, "magnetic_order": "none"}, "notes_on_the_results": {"notes": ["By Löwdin's projections, Ni2's d orbitals hold 8.85 electrons, and dxy + dx²−y² − (dxz + dyz)/2 − dz² is +0.06, with z along the axis of Vzz; Ni3's d orbitals hold 8.83 electrons, and dxy + dx²−y² − (dxz + dyz)/2 − dz² is +0.04, with z along the axis of Vzz; Ni4's d orbitals hold 8.85 electrons, and dxy + dx²−y² − (dxz + dyz)/2 − dz² is +0.06, with z along the axis of Vzz. These counts move charge from anions to cations, so they compare only between sites with like neighbours, and to about 0.03 electron. A positive imbalance makes Vzz more positive, but uneven p orbitals, which aren't counted, often outweigh it.", "At Y1, Y2, Y3 and Zr, a coarser mesh of k-points may change the gradient by up to a quarter, or by 0.04 × 10²¹ V/m² where it is small."]}, "run_times": {"this_property": ["Our DFT code, r²SCAN single point with electric field gradients (12 atoms, 1,323 k-points): 21 s on 16 vCPUs (AMD EPYC).", "Our DFT code, r²SCAN single point with electric field gradients (12 atoms, 500 k-points): 59 s on 4 vCPUs (AMD EPYC).", "Our DFT code, r²SCAN single point (12 atoms, 500 k-points): 62 s on 4 vCPUs (AMD EPYC).", "Together these used 14 vCPU-minutes."]}}